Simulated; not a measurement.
{"formula": "Na2MoReO6", "space_group": "P2_1/c", "property": "Bader charges", "method": {"name": "r²SCAN+U (U = 2.7 eV on Mo), with Bader's analysis of the density", "program": "our DFT code", "known_error": "In our tests on over 100 crystals, our DFT code's and VASP's mean charges of an element differed by 0.01 e in the median, and by about 0.3 e at most, in perchlorates, where our DFT code's match a calculation with all the electrons."}, "notes": ["A Bader charge is not an oxidation state: in a salt it's usually smaller, and in an alloy it also counts how the atoms share the space.", "Our own script averages the atoms' charges, and gives any maximum of the density on a bond between two like atoms of a non-metal or metalloid to those atoms.", "The values leave out spin–orbit coupling.", "The remaining notes are on the crystal's structure and ground state.", "The gap in r²SCAN+U may be too narrow, but a U on Mo or W can also open a gap in a crystal that is really a metal.", "r²SCAN+U can choose the wrong magnetic order, or give one to a crystal that really has none."], "caution": "The crystal's structure or ground state is in some doubt; see the notes after the results.", "structure": {"cell": {"a": 5.42, "b": 5.47, "c": 9.416, "beta": 125.13}, "sites": [["Na", "4e", 0.2548, 0.0252, 0.75], ["Mo", "2a", 0, 0, 0], ["Re", "2d", 0.5, 0, 0.5], ["O", "4e", 0.1966, 0.0111, 0.2599], ["O", "4e", 0.257, 0.7066, 0.0315], ["O", "4e", 0.3278, 0.2256, 0.0328]], "relaxed_in": "r²SCAN+U (U = 2.7 eV on Mo)", "starting_structure": "a calculated one from the Open Quantum Materials Database"}, "values": {"mean_charges_e": {"Na": 0.9, "Mo": 2.26, "Re": 2.98, "O": -1.17}, "mean_basin_volumes_Å3": {"Na": 8.0, "Mo": 10.9, "Re": 8.9, "O": 13.0}}, "ground_state": {"method": "r²SCAN+U", "program": "our DFT code", "energy_above_hull_meV_per_atom": 4, "magnetic_order": "antiferromagnetic"}, "notes_on_the_results": {"notes": ["The remaining notes are on the crystal's structure and ground state.", "In its magnetic order, a distortion shifts atoms by up to 0.01 Å, which is averaged out in the structure that is given.", "The ground state's band edges weren't searched for again with spin–orbit coupling, so its gap with that may be too wide."]}, "run_times": {"this_property": ["Our DFT code, r²SCAN+U single point with Bader charges (40 atoms, 100 k-points, spin-polarised): 3.8 min on 16 vCPUs (Intel Xeon)."]}}